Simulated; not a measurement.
{"formula": "Y3Mg3RhPdCu", "space_group": "P-6", "property": "relaxed structure and formation energy", "method": {"name": "r²SCAN", "program": "dft", "known_error": "On alloys and other crystals with few anions or none in our tests, it missed measured formation enthalpies by 0.05 eV per atom and volumes by 1.5% on average. Its competing phases and elements may have used one too. Put on one zero, their energies agreed within 0.13 meV per atom in nine of ten, but about one magnetic run in fifty ended in another state."}, "notes": ["A learned potential took the relaxation's first steps, and DFT finished it. No distortion of lower symmetry was looked for, except any that an order of spins or orbitals brings, so the crystal may be unstable against one.", "The hull is built from a list of measured and predicted phases of these elements, in the same method. Most of those were relaxed by a learned potential and then loosely by DFT, which in a few left the potential's cell as it was.", "In our tests the cohesive energies of 22 transition metals missed by 0.4 eV per atom on average, and a compound carries its elements' errors in proportion.", "The states at the Fermi level are averaged over about 0.1 eV.", "Our list of phases has no other structure of this formula, so none was compared."], "values": {"formation_energy_eV_per_atom": -0.525, "energy_above_hull_meV_per_atom": 0, "cohesive_energy_eV_per_atom": 3.96, "band_gap_eV": 0.0, "states_at_fermi_level_per_eV_per_atom": 0.75, "unenhanced_sommerfeld_coefficient_mJ_per_K2_per_mol_of_atoms": 1.77, "density_g_per_cm3": 5.35, "volume_Å3_per_atom": 21.12, "magnetic_order": "none", "dimensions_of_bonding": 3, "is_polar": false, "nearest_neighbours_Å": {"Mg–Cu": 2.68, "Mg–Pd": 2.88, "Mg–Rh": 2.89, "Y–Rh": 2.94}, "neighbours": {"Y": "2 Rh at 2.94 Å, 2 Pd at 3.04 Å, 1 Cu at 3.10 Å and 6 Mg (2 at 3.22, 2 at 3.31 and 2 at 3.37 Å)", "Mg": "2 Cu at 2.68 Å, 1 Pd at 2.88 Å, 1 Rh at 2.89 Å, 2 Mg at 3.15 Å and 6 Y (2 at 3.22, 2 at 3.31 and 2 at 3.37 Å)", "Rh": "3 Mg at 2.89 Å and 6 Y at 2.94 Å", "Pd": "3 Mg at 2.88 Å and 6 Y at 3.04 Å", "Cu": "6 Mg at 2.68 Å and 3 Y at 3.10 Å"}, "shortest_distances_of_other_pairs_Å": {"Y–Y": 3.77, "Rh–Rh": 3.93, "Pd–Pd": 3.93, "Cu–Cu": 3.93}, "lowest_mixture_of_other_formulas": [{"formula": "Y3Mg3Pd2Cu", "space_group": "P-62m", "share_of_atoms": 0.5, "formation_energy_eV_per_atom": -0.532, "structure_is_from": "OQMD"}, {"formula": "YMgRh", "space_group": "Pnma", "share_of_atoms": 0.333, "formation_energy_eV_per_atom": -0.664, "structure_is_by_analogy": true}, {"formula": "Y2MgCu2", "space_group": "P4/mbm", "share_of_atoms": 0.106, "formation_energy_eV_per_atom": -0.232, "structure_is_from": "the Materials Project"}, {"formula": "Y5Mg13Cu5", "space_group": "Cmcm", "share_of_atoms": 0.061, "formation_energy_eV_per_atom": -0.157, "structure_is_from": "the Materials Project"}], "energy_above_that_mixture_meV_per_atom": -4}, "structure": {"cell": {"a": 7.47, "c": 3.934}, "sites": [["Y", "3j", 0.0762, 0.3222, 0], ["Mg", "3k", 0.4237, 0.3344, 0.5], ["Rh", "1b", 0, 0, 0.5], ["Pd", "1d", "1/3", "2/3", 0.5], ["Cu", "1e", "2/3", "1/3", 0]], "relaxed_in": "r²SCAN", "before_relaxation": {"source": "a calculated one from the Open Quantum Materials Database", "space_group": "P-6", "cell": {"a": 7.491, "c": 3.966}, "sites": [["Y", "3j", 0.0755, 0.323, 0], ["Mg", "3k", 0.421, 0.333, 0.5], ["Rh", "1b", 0, 0, 0.5], ["Pd", "1d", "1/3", "2/3", 0.5], ["Cu", "1e", "2/3", "1/3", 0]]}}, "notes_on_the_results": {"notes": ["The formation energy is relative to hcp Y (ferromagnetic in r²SCAN, unlike the real metal; the moments lower it by about 40 meV per atom), hcp Mg, fcc Rh, fcc Pd (ferromagnetic in r²SCAN, unlike the real metal; the moments lower it by about 10 meV per atom) and fcc Cu.", "No lower state came from starting with parallel or opposed spins. The first, coarse run had moments, which died in the relaxation."]}, "run_times": {"relaxation_and_ground_state": ["The learned potential PET-MAD, first guess at the structure, which DFT may not use (9 atoms): 15 s on 4 vCPUs (AMD EPYC).", "r²SCAN single point, 9 runs (9 atoms): from 11 s (225 k-points, light settings) to 24 s (588 k-points) on 4 vCPUs (AMD EPYC), summing to 2.6 min.", "r²SCAN single point, 5 runs (spin-polarised, light settings): from 17 s (18 atoms, 5×5×5 k-mesh) to 46 s (18 atoms, 162 k-points) on 16 vCPUs (AMD EPYC), summing to 2.8 min.", "r²SCAN relaxation, 3 runs (9 atoms): from 20 s (250 k-points, spin-polarised, 5 steps) to 23 s (588 k-points, 7 steps) on 16 vCPUs (AMD EPYC), summing to 65 s.", "r²SCAN single point with band energies (9 atoms, 270 k-points, bands at 152 k-points): 16 s on 16 vCPUs (AMD EPYC).", "Together these used 77 vCPU-minutes."]}}